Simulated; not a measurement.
{"formula": "V3PtN", "space_group": "Pm-3m", "property": "magnetic ground state among collinear orders", "method": {"name": "r²SCAN", "program": "dft", "known_error": "On metals of V to Ni other than oxides and halides in our tests, it told rightly whether a magnet has a net moment or is an antiferromagnet in 82 of 96, made strong magnets' net moments 14% too large on average, and gave moments to 13 of 22 that have no magnetic order. Its competing phases and elements may have used any of our builds. Put on one zero, their energies agreed within 0.13 meV per atom in nine of ten, but about one magnetic run in fifty ended in another state."}, "notes": ["The moments are spins alone, and a site's is that within a sphere whose radius is about 0.4 of its atom's shortest bond.", "The values with spin–orbit coupling rest on a further run, with no atom moved and the spins started along c. All the others leave it out.", "Plain r²SCAN's moments in the antiferromagnetic metals that we tested were about right where the measured ones are large, but 1 to 2 μB too high where those are about 2 μB or less. Plain r²SCAN also gives moments, small or large, to many metals that have no magnetic order."], "caution": "Some of these results are doubtful; see the notes after them.", "values": {"magnetic_order": "antiferromagnetic", "kind_of_order_is_decided_in_this_method": true, "net_moment_μB_per_formula_unit": 0.0, "site_moments_μB": {"V": [0.9, -0.9, 0.73, -0.73]}, "with_spin_orbit": {"sizes_of_spin_moments_μB": {"V": {"from": 0.72, "to": 0.9}}}, "without_it_on_the_same_k_points": {"sizes_of_spin_moments_μB": {"V": {"from": 0.73, "to": 0.91}}}, "list_of_orders": [{"order": "the ground state's order (spins opposed in half of the V–V pairs at 2.79 Å and 2/3 of the bridged V–V pairs at 3.94 Å)", "energy_meV_per_magnetic_atom": -42}, {"order": "spins opposed in half of the V–V pairs at 2.79 Å and all of the bridged V–V pairs at 3.94 Å", "energy_meV_per_magnetic_atom": -38}, {"order": "spins opposed in 1/3 of the V–V pairs at 2.79 Å and 1/3 of the bridged V–V pairs at 3.94 Å", "energy_meV_per_magnetic_atom": -36}, {"order": "parallel spins", "energy_meV_per_magnetic_atom": 0}]}, "structure": {"cell": {"a": 3.941}, "sites": [["V", "3c", 0, 0.5, 0.5], ["Pt", "1a", 0, 0, 0], ["N", "1b", 0.5, 0.5, 0.5]], "relaxed_in": "r²SCAN", "starting_structure": "a calculated one from the Alexandria database"}, "ground_state": {"method": "r²SCAN", "program": "dft", "energy_above_hull_meV_per_atom": 0}, "notes_on_the_results": {"notes": ["By their coarse meshes of k-points, the list's energies can be several meV off.", "Spins are opposed in half of the V–V pairs at 2.79 Å and in 2/3 at 3.94 Å. The spins form (110) layers 1.4 Å apart, two up and two down. The pairs that N bridges at over 140° are V–N–V at 3.94 Å (180°), 2/3 opposed.", "This is the lowest state found from seven collinear starts. The list's distances and energies, per V, are from rougher runs with fewer k-points, on the structure relaxed from parallel spins. With the two compared states relaxed and with the full k-points, this state lies 45 meV per V below parallel spins. The list leaves out further states, from −31 up.", "In its magnetic order, a distortion strains the crystal by up to 0.5% and shifts atoms by up to 0.03 Å, which is averaged out in the structure that is given."]}}